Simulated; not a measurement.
{"formula": "NaCuCrS3", "space_group": "P2_1/m", "property": "magnetic ground state among collinear orders", "method": {"name": "r²SCAN", "program": "dft", "known_error": "On metals of V to Ni other than oxides and halides in our tests, it told rightly whether a magnet has a net moment or is an antiferromagnet in 82 of 96, made strong magnets' net moments 14% too large on average, and gave moments to 13 of 22 that have no magnetic order. Its competing phases and elements may have used any of our builds. Put on one zero, their energies agreed within 0.13 meV per atom in nine of ten, but about one magnetic run in fifty ended in another state."}, "notes": ["The moments are spins alone, and a site's is that within a sphere whose radius is about 0.4 of its atom's shortest bond.", "A label such as S1 counts that element's sites, in the structure's order.", "The polarisation is averaged over about 0.1 eV.", "Moments that are too large can reverse the polarisation's sign, as they do in iron.", "In our tests r²SCAN made most magnetic metals' net moments too large, a few by over half. A weak moment can be several times too large, and even a large one may not be real.", "Without a U, r²SCAN can turn an insulating sulfide or selenide with moments into a metal, as r²SCAN did GaV₄S₈ in our tests, though most such metals had no gap in HSE06 either."], "caution": "Some of these results are doubtful; see the notes after them.", "values": {"magnetic_order": "ferromagnetic", "kind_of_order_is_decided_in_this_method": false, "net_moment_μB_per_formula_unit": 2.31, "magnetisation_T": 0.25, "site_moments_μB": {"Cu": -0.16, "Cr": 2.66, "S1": -0.1, "S2": -0.13, "S3": -0.14}, "spin_polarisation_at_fermi_level_percent": 41, "list_of_orders": [{"order": "parallel spins", "energy_meV_per_magnetic_atom": 0}, {"order": "spins opposed in none of the Cr–Cr pairs at 3.55 Å, all at 6.52 Å and none at 6.64 Å", "energy_meV_per_magnetic_atom": 2.6}, {"order": "spins opposed in half of the Cr–Cr pairs at 3.55 Å, none at 6.52 Å and none at 6.64 Å", "energy_meV_per_magnetic_atom": 37}, {"order": "spins opposed in half of the Cr–Cr pairs at 3.55 Å, all at 6.52 Å and none at 6.64 Å", "energy_meV_per_magnetic_atom": 39}]}, "structure": {"cell": {"a": 7.592, "b": 3.542, "c": 8.624, "beta": 108.97}, "sites": [["Na", "2e", 0.2151, 0.25, 0.2391], ["Cu", "2e", 0.0846, 0.25, 0.6025], ["Cr", "2e", 0.6766, 0.25, 0.1518], ["S", "2e", 0.1137, 0.25, 0.8674], ["S", "2e", 0.5434, 0.25, 0.8589], ["S", "2e", 0.7616, 0.25, 0.4566]], "relaxed_in": "r²SCAN", "starting_structure": "a calculated one from the Alexandria database"}, "ground_state": {"method": "r²SCAN", "program": "dft", "energy_above_hull_meV_per_atom": 72}, "notes_on_the_results": {"notes": ["By their coarse meshes of k-points, the list's energies can be several meV off.", "The magnetic order is undecided, since the lowest states are too close to rank with confidence. One of them has opposed spins and no net moment, and the values are for another.", "This is the lowest state found from 11 collinear starts. The list's distances and energies, per Cr, are from rougher runs with fewer k-points, on the structure relaxed from parallel spins. With the full k-points, and relaxed only where that promised a gain, the best other state lies 3.1 meV per Cr higher. The list leaves out further states, from +42 up."]}}